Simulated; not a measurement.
{"formula": "BaCrS3", "space_group": "Pnma", "property": "orbital make-up of the electronic states", "method": {"name": "r²SCAN, with Löwdin's projections of the states", "program": "our DFT code", "known_error": "In our tests on 61 crystals, our DFT code and VASP agreed within 0.05 eV on a centre and 1 point on a share nine times in ten, but another choice of orbitals often changes a share by 10 to 60% of itself, and typically moves a centre by 0.1 eV, or by 0.3 for an early metal's d and 0.7 for a metal's p."}, "notes": ["Our DFT code projects the states on free atoms' orbitals, made orthogonal by Löwdin's method, and our own script averages over energy, so counts and shares are approximate.", "A shell's centre is the mean energy of the middle 80% of its filled states, over all its element's atoms, and its marks are the means around their 10% and 90% points. Its count includes its share of the bonds, so a formally empty shell has one too.", "Energies are from the Fermi level, and states are counted down to −17 eV. A shell may have gaps between its marks, so its centre is a mean and needn't be a level. Weight in a distant band can pull a mark far out, and the centre too.", "Densities of states are of both spins, and are converged to about 5%, except beside narrow peaks and in dips. Those at the Fermi level are averaged over about 0.1 eV, so beside a steep edge they take in its tail.", "The rest of the states lies in shells that aren't named, such as most elements' outer s, or in no orbital, as between the atoms. Most metals' empty p shells aren't projected on, so their neighbours' counts and shares take in part of that weight.", "The empty d shell of Ba is projected on for the shares, and not for the counts.", "The d shell of Ba is wide enough to take in part of the neighbours' states, so its weight at the Fermi level can be too high.", "These states are calculated without spin–orbit coupling, which would split Ba 5p.", "The remaining notes are on the crystal's structure and ground state.", "Without a U, r²SCAN can turn an insulating sulfide or selenide with moments into a metal, as r²SCAN did GaV₄S₈ in our tests, though most such metals had no gap in HSE06 either.", "r²SCAN can give a metal moments that are too large, or that the real one lacks, and can choose the wrong order."], "structure": {"cell": {"a": 5.743, "b": 6.818, "c": 11.295}, "sites": [["Ba", "4c", 0.2485, 0.25, 0.0865], ["Cr", "4c", 0.0466, 0.25, 0.7326], ["S", "4c", 0.2968, 0.25, 0.582], ["S", "8d", 0.2152, 0.5105, 0.3326]], "relaxed_in": "r²SCAN", "starting_structure": "a calculated one from the Open Quantum Materials Database"}, "values": {"filled_shells": {"Ba 5p": {"electrons_per_atom": 6.0, "centre_eV": -12.57, "lower_mark_eV": -13.4, "upper_mark_eV": -11.8}, "Cr 3d": {"electrons_per_atom": 4.8, "centre_eV": -2.48, "lower_mark_eV": -5.8, "upper_mark_eV": -0.6}, "S 3p": {"electrons_per_atom": 4.8, "centre_eV": -2.56, "lower_mark_eV": -4.4, "upper_mark_eV": -0.6}}, "states_at_the_fermi_level_per_eV_per_atom": 0.29, "mean_states_per_eV_per_atom_in_ranges_from_the_fermi_level": {"−1.5 to 0 eV": 0.77, "−0.3 to 0 eV": 0.48, "0 to 0.3 eV": 0.66, "0 to 1.5 eV": 0.13}, "shares_at_the_fermi_level_percent": {"S 3p": 67, "Cr 3d": 28, "Ba 5d": 3, "the rest": 2}, "states_at_the_fermi_level_per_eV_per_atom_of_its_element": {"Ba 5d": 0.037, "Cr 3d": 0.41, "S 3p": 0.33}}, "ground_state": {"method": "r²SCAN", "program": "our DFT code", "energy_above_hull_meV_per_atom": 86, "magnetic_order": "antiferromagnetic"}, "notes_on_the_results": {"notes": ["Within 1.5 eV of the Fermi level the density of states, per eV and atom and averaged over about 0.1 eV, is highest (1.03) at −0.65 eV. It stays above half of that from −2.08 to −0.12 eV, which reaches beyond those 1.5 eV. Unaveraged, it is under 0.002, as in a gap or a very light band, from about +0.30 to +1.45 eV."]}, "run_times": {"this_property": ["Our DFT code, r²SCAN single point with density of states, 2 runs (20 atoms, 120 k-points, 720-point k-mesh for the density of states, spin-polarised): 2.8 to 3.4 min each on 16 vCPUs (AMD EPYC).", "Of these, the runs added for the analysis of the shells (methods run: r²SCAN) used 55 vCPU-minutes.", "Of these, the runs added for the analysis of the Fermi level (methods run: r²SCAN) used 44 vCPU-minutes.", "A calculation may also rest on runs that weren't added for it."]}}